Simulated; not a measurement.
{"formula": "ZrC", "space_group": "Fm-3m", "property": "sound speeds, the Debye temperature, and rough estimates of the thermal conductivity", "method": {"name": "Christoffel's equation for sound, starting from the crystal as relaxed in vdW-DF-cx", "program": "VASP 6.6.1", "run_in": "vdW-DF-cx", "by_quantity": ["Debye temperature, longitudinal speed of sound, transverse speed of sound: vdW-DF-cx, from the elastic constants"], "in_general": "The elastic constants, from strained cells in the ground state's own method, give the speeds and the Debye temperature. Cahill's model gives the conductivity of a glass, and Slack's formula a rough one for the crystal, with no scattering calculated and the anharmonicity guessed from Poisson's ratio. In our test on 51 measured crystals, with r²SCAN's elastic constants, Slack's was typically off by a factor of 2.6, either way. The ground state's own program gives the stresses. Our own scripts fit the elastic constants to them, and apply the published formulas."}, "structure": {"cell": {"a": 4.682}, "sites": [["Zr", "4a", 0, 0, 0], ["C", "4b", 0.5, 0.5, 0.5]], "relaxed_in": "vdW-DF-cx", "starting_structure": "a measured one from the Crystallography Open Database"}, "values": {"longitudinal_sound_speed_of_a_polycrystal_in_km/s": 8.3, "shear_sound_speed_of_a_polycrystal_in_km/s": 5.04, "Debye_mean_of_the_sound_speeds_in_km/s": 5.56, "highest_sound_speed_in_any_direction_in_km/s": 8.63, "lowest_sound_speed_in_any_direction_in_km/s": 4.79, "acoustic_impedance_of_a_polycrystal_in_MRayl": 55.5, "Debye_temperature_from_the_elastic_constants_in_K": 707, "least_lattice_thermal_conductivity_at_300_K_by_Cahill's_model_in_W/(m_K)": 1.39, "lattice_thermal_conductivity_at_300_K_by_Slack's_formula_in_W/(m_K)": null}, "notes_on_the_results": {"notes": ["Sound, from the elastic constants by VASP's vdW-DF-cx: in a polycrystal 8.30 km/s lengthwise and 5.04 in shear, from a bulk modulus of 234 GPa, a shear modulus of 170 GPa and a density of 6.68 g/cm³. Its acoustic impedance is 55.5 MRayl.", "The three waves' speeds in km/s are 8.63, 4.79 and 4.79 along a. Over all directions they range from 4.79 to 8.63.", "Debye temperature: 707 K, from a mean speed of 5.56 km/s, which is over the single crystal's directions and weights the slowest waves most.", "Cahill's model gives 1.39 W/(m K) at 300 K for the conductivity that its lattice would have as a glass, which is roughly the least that it could have.", "In vdW-DF-cx it is a metal, whose electrons carry and scatter heat, so Slack's estimate is left out."]}, "run_times": {"this_calculation": ["The learned potential PET-OMat, finite-difference Hessian to precondition DFT's relaxation, 2 runs (2 atoms): 1 s each on 4 vCPUs (AMD EPYC).", "VASP, vdW-DF-cx relaxation in a fixed cell for the elastic constants, 2 runs (2 atoms, 25×25×25 k-mesh, 1 step): 2.0 to 2.1 min each on 16 vCPUs (AMD EPYC).", "Together these used 66 vCPU-minutes."]}}